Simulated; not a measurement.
{"formula": "CaMg2Ag", "space_group": "Cmcm", "property": "relaxed structure and formation energy", "method": {"name": "r²SCAN", "program": "dft", "known_error": "On alloys and other crystals with few anions or none in our tests, it missed measured formation enthalpies by 0.05 eV per atom and volumes by 1.5% on average. Its competing phases and elements may have used one too. Put on one zero, their energies agreed within 0.13 meV per atom in nine of ten, but about one magnetic run in fifty ended in another state."}, "notes": ["A learned potential took the relaxation's first steps, and DFT finished it. No distortion of lower symmetry was looked for, except any that an order of spins or orbitals brings, so the crystal may be unstable against one.", "The hull is built from a list of measured and predicted phases of these elements, in the same method. Most of those were relaxed by a learned potential and then loosely by DFT, which in a few left the potential's cell as it was.", "In our tests the cohesive energies of 22 transition metals missed by 0.4 eV per atom on average, and a compound carries its elements' errors in proportion.", "The states at the Fermi level are averaged over about 0.1 eV.", "The formation energy is relative to fcc Ca, hcp Mg and fcc Ag.", "Our list of phases has no other structure of this formula, so none was compared."], "values": {"formation_energy_eV_per_atom": -0.215, "energy_above_hull_meV_per_atom": 0, "cohesive_energy_eV_per_atom": 2.31, "band_gap_eV": 0.0, "states_at_fermi_level_per_eV_per_atom": 0.5, "unenhanced_sommerfeld_coefficient_mJ_per_K2_per_mol_of_atoms": 1.18, "density_g_per_cm3": 3.31, "volume_Å3_per_atom": 24.68, "magnetic_order": "none", "dimensions_of_bonding": 3, "is_polar": false, "nearest_neighbours_Å": {"Mg–Ag": 2.85, "Ca–Ag": 3.08}, "neighbours": {"Ca": "3 Ag (1 at 3.08 and 2 at 3.18 Å) and 10 Mg (2 at 3.51, 4 at 3.53 and 4 at 3.54 Å)", "Mg": "3 Ag (1 at 2.85 and 2 at 2.87 Å), 4 Mg (2 at 3.20, 1 at 3.22 and 1 at 3.38 Å) and 5 Ca (1 at 3.51, 2 at 3.53 and 2 at 3.54 Å)", "Ag": "6 Mg (2 at 2.85 and 4 at 2.87 Å) and 3 Ca (1 at 3.08 and 2 at 3.18 Å)"}, "lowest_mixture_of_other_formulas": [{"formula": "CaMgAg", "space_group": "Pnma", "share_of_atoms": 0.591, "formation_energy_eV_per_atom": -0.267, "structure_is_from": "OQMD"}, {"formula": "Mg26Ag7", "space_group": "Fm-3", "share_of_atoms": 0.25, "formation_energy_eV_per_atom": -0.117, "structure_is_from": "the Materials Project"}, {"formula": "CaMg2", "space_group": "P6_3/mmc", "share_of_atoms": 0.159, "formation_energy_eV_per_atom": -0.131, "structure_is_from": "the Materials Project"}], "energy_above_that_mixture_meV_per_atom": -7}, "structure": {"cell": {"a": 4.433, "b": 10.698, "c": 8.326}, "sites": [["Ca", "4c", 0, 0.0573, 0.25], ["Mg", "8f", 0, 0.3484, 0.0566], ["Ag", "4c", 0, 0.7699, 0.25]], "relaxed_in": "r²SCAN", "before_relaxation": {"source": "a calculated one from the Open Quantum Materials Database", "space_group": "Cmcm", "cell": {"a": 4.323, "b": 10.775, "c": 8.441}, "sites": [["Ca", "4c", 0, 0.0576, 0.25], ["Mg", "8f", 0, 0.3515, 0.0542], ["Ag", "4c", 0, 0.7699, 0.25]]}}, "notes_on_the_results": {"notes": ["The relaxed crystal is itself among the listed phases, one from OQMD.", "No moments survive from a start with parallel spins."]}, "run_times": {"relaxation_and_ground_state": ["The learned potential PET-MAD, first guess at the structure, which DFT may not use (8 atoms): 10 s on 4 vCPUs (Intel Xeon).", "r²SCAN single point, 4 runs (8 atoms): from 11 s (240 k-points, light settings) to 27 s (240 k-points, spin-polarised, light settings) on 4 vCPUs (AMD EPYC), summing to 83 s.", "r²SCAN relaxation, 2 runs (8 atoms, 5 steps): 21 s (240 k-points) and 24 s (480 k-points) on 16 vCPUs (AMD EPYC).", "r²SCAN single point with band energies (8 atoms, 240 k-points, bands at 193 k-points): 11 s on 16 vCPUs (AMD EPYC).", "Together these used 21 vCPU-minutes."]}}